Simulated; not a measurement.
{"formula": "Gd2(C2O4)(HPO3)2·4H2O", "space_group": "P-1", "property": "band gap", "method": {"name": "HSE06, without phonons or spin–orbit coupling", "program": "dft"}, "notes": ["HSE06 with spin–orbit coupling isn't set up here for magnets.", "Coordinates of k are in the reciprocal axes of the conventional cell.", "The remaining notes are on the crystal's structure and ground state.", "r²SCAN can choose the wrong magnetic order, or give one to a crystal that really has none."], "caution": "The crystal's structure or ground state is in some doubt; see the notes after the results.", "values": {"band_gap_eV": 5.62, "gap_type": "indirect, but nearly direct", "valence_top_at": "zone-boundary point k = (0.5, −0.5, 0)", "conduction_bottom_at": "zone-boundary point k = (0, 0.5, −0.5)", "least_direct_gap_eV": 5.64, "least_direct_gap_at": "Γ", "band_gap_with_spin_orbit_eV": null}, "structure": {"cell": {"a": 6.531, "b": 6.924, "c": 7.572, "alpha": 110.36, "beta": 94.65, "gamma": 90.61}, "sites": [["Gd", "2i", 0.1273, 0.223, 0.4349], ["H", "2i", 0.1699, 0.5172, 0.8251], ["H", "2i", 0.281, 0.3264, 0.86], ["H", "2i", 0.3887, 0.7119, 0.2992], ["H", "2i", 0.5519, 0.1563, 0.9348], ["H", "2i", 0.5378, 0.7628, 0.8717], ["C", "2i", 0.0664, 0.9096, 0.0011], ["P", "2i", 0.3306, 0.7474, 0.4808], ["O", "2i", 0.0605, 0.7582, 0.8492], ["O", "2i", 0.1702, 0.9276, 0.1524], ["O", "2i", 0.1805, 0.5709, 0.4701], ["O", "2i", 0.2011, 0.9412, 0.5379], ["O", "2i", 0.2025, 0.3724, 0.7666], ["O", "2i", 0.4308, 0.2163, 0.9951], ["O", "2i", 0.4745, 0.2329, 0.3899]], "relaxed_in": "r²SCAN", "starting_structure": "a measured one from the Crystallography Open Database"}, "ground_state": {"method": "r²SCAN", "program": "dft", "energy_above_hull_meV_per_atom": 110, "band_gap_eV": 4.27, "magnetic_order": "antiferromagnetic", "kind_of_order_is_decided_in_this_method": false}, "notes_on_the_results": {"notes": ["The remaining notes are on the crystal's structure and ground state.", "The magnetic order is undecided, since the lowest states are too close to rank with confidence."], "on_the_method": {"known_error": "In our tests on crystals other than halides to which it gave 4 to 6 eV, HSE06 missed 14 measured band gaps by 0.4 eV on average, nearly always too narrow, and 28 edges of absorption by as much, either way."}}, "run_times": {"this_property": ["HSE06 single point with band energies (30 atoms, 18 k-points, bands at 6 k-points, spin-polarised): 86 s on 16 vCPUs (AMD EPYC)."]}}